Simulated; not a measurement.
{"formula": "CaSc3Au4", "space_group": "R-3m", "property": "optical response and colour of a metal", "method": {"name": "r²SCAN", "program": "dft", "known_error": "In our tests on 21 metals, its reflectance near 633 nm missed the measured one by 4 percentage points in the median, but by 19 to 28 in copper, TiN and AuAl₂, and in an earlier test by 38 in VN."}, "notes": ["The spectrum is that of independent particles, without local fields or spin–orbit coupling. The free electrons' damping isn't calculated, but taken as 0.1 eV. The transitions between bands are smeared by 0.1 eV, and their lifetimes, which would smooth peaks and dips, are left out.", "A reflectance is a flat surface's at normal incidence, and the colour is that of its mirror reflection in daylight. They and ε are means over polarisations. The film is free-standing and has that mean ε, and the sunlight is AM1.5G. The sphere is far smaller than the wavelength, and a value for a range is a mean over photon energy. The dip is the lowest clear local minimum from 390 to 750 nm, and its place is only rough.", "r²SCAN puts the filled d bands of Au too high, so any transitions from them begin too low, in a true metal by some tenths of an eV.", "The lowest plasmon is taken as the first energy at which ε₁ rises through zero with an ε₂ under 2, or under 5 if that zero is sharp. The strongest peak of energy loss can lie far higher. Over 8 eV ε₁ often grazes zero, so the plasmon can be many eV wide, and another zero could have counted. Its energy hasn't been tested against measurement."], "values": {"unscreened_plasma_energy_of_free_electrons_eV": 4.68, "least_unscreened_plasma_energy_over_polarisations_eV": 4.01, "polarisation_of_plasmon_and_onset": "across c", "lowest_plasmon_eV": 11.82, "interband_onset_eV": null, "reflectance_percent": {"450 nm": 33, "550 nm": 38, "633 nm": 51, "650 nm": 53}, "permittivity_at_633_nm": {"ε1": -3.7, "ε2": 6.8}, "dip_in_reflectance": {"wavelength_nm": 510, "reflectance_percent": 30}, "interband_ε2": {"0.5 eV": 129, "0.75 eV": 39, "1 eV": 17, "1.25 eV": 9.4, "1.5 eV": 7.2, "2 eV": 6.4, "3 eV": 7.6, "5 eV": 5.5}, "plasmonic_quality_−ε1/ε2_at_633_nm": 0.55, "colour_CIELAB": {"L*": 69, "a*": 12, "b*": 9, "C*": 15}, "sunlight_absorbed_by_an_opaque_piece_percent": 38, "daylight_through_a_10_nm_film_percent": 55, "width_of_hyperbolic_range_eV": 0.0, "absorption_of_a_small_sphere_in_water_um2_per_um3": {"400 to 700 nm": 29, "700 to 1350 nm": 7.4}, "mean_interband_ε2_from_800_to_2500_nm": 30}, "structure": {"cell": {"a": 4.818, "c": 24.237}, "sites": [["Ca", "3a", 0, 0, 0], ["Sc", "3b", 0, 0, 0.5], ["Sc", "6c", 0, 0, 0.2495], ["Au", "6c", 0, 0, 0.1321], ["Au", "6c", 0, 0, 0.3844]], "relaxed_in": "r²SCAN", "starting_structure": "a calculated one from the Alexandria database"}, "ground_state": {"method": "r²SCAN", "program": "dft", "energy_above_hull_meV_per_atom": 35, "magnetic_order": "none"}, "notes_on_the_results": {"notes": ["The free electrons' plasma energy is 4.68 eV (5.0 across c and 4.0 along c). The plasmon is given for light polarised across c, where the crystal conducts best. That polarisation's ε₁ first rises through zero at 2.33 eV, but with an ε₂ of 5.7 that is too damped to count as a plasmon. The lowest zero that is sharp, or has little loss, is the plasmon at 11.82 eV.", "Up to 8 eV, the mean ε₂ of the transitions between bands has local peaks of 8.8 at 3.9 eV and 11 at 5.8 eV. For light polarised across c, the ε₂ of the transitions between bands is already over 1 at 0.3 eV, the lowest energy that is looked at, so no onset is given. A clear window, in which it stays under 1 just above the plasmon, is looked for only where the plasmon lies under 5 eV.", "Between 0.5 and 5 eV, a small sphere of it in water absorbs with its most prominent peak at 4.80 eV, where its cross-section for each volume is 54 μm² per μm³ and ε is −0.99 + 5.3i for the polarisation that absorbs most. The sphere's plasmon needs ε₁ near −3.5 and a small ε₂.", "From 4.23 eV to 4.91 eV, ε₁ is negative for one polarisation and positive for another. But to count as hyperbolic it has to be larger in size than ε₂ in both, and no such range is 0.05 eV wide. Within that stretch it comes nearest at 4.60 eV, where ε is 2.4 + 5.3i across c and −1.9 + 7.1i along c."]}, "run_times": {"this_property": ["r²SCAN single point with independent-particle optics (8 atoms, 392 k-points, 128 bands, k·p interpolation between the k-points): 90 s on 4 vCPUs (AMD EPYC)."]}}